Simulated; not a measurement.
{"formula": "Mg6FeVO8", "space_group": "Cmmm", "property": "orbital make-up of the electronic states", "method": {"name": "r²SCAN+U (U = 2.5 eV on Fe and 1 eV on V), with Löwdin's projections of the states", "program": "our DFT code", "known_error": "In our tests on eleven compounds of Cr to Ni, VASP's U, which acts on other orbitals than our DFT code's, gave the d states 1 to 9 points more of the valence edge, in one made the lowest empty state another band's, and moved the d states' centre up by up to 0.4 eV and the anion's p down by up to 0.6 in the five where those were compared, while another choice of orbitals often changes a share by 10 to 60% of itself."}, "notes": ["Our DFT code projects the states on free atoms' orbitals, made orthogonal by Löwdin's method, and our own script averages over energy, so counts and shares are approximate.", "A shell's centre is the mean energy of the middle 80% of its filled states, over all its element's atoms, and its marks are the means around their 10% and 90% points. Its count includes its share of the bonds, so a formally empty shell has one too.", "What a shell has below the lowest energy that is counted, as in the 2s bands of N, O and F, is left out, so its count can be short.", "Energies are from the valence-band top, and states are counted down to −12 eV. A shell may have gaps between its marks, so its centre is a mean and needn't be a level. Weight in a distant band can pull a mark far out, and the centre too.", "The U lowers the filled states of the shell that it acts on and raises the empty ones, so these figures depend on its size.", "The shares of the highest filled and the lowest empty state are means over any states that are degenerate with them. Those within 0.3 eV can differ, since a flatter band nearby can outweigh that state.", "The rest of the states lies in shells that aren't named, such as most elements' outer s, or in no orbital, as between the atoms. At the lowest empty state it is so large that the named shells are a poor description. Most metals' empty p shells aren't projected on, so their neighbours' counts and shares take in part of that weight.", "The remaining notes are on the crystal's structure and ground state.", "In our tests on oxides, the gap in r²SCAN with a U missed measured ones by 0.5 eV on average, and was about as often too wide as too narrow.", "r²SCAN+U can choose the wrong magnetic order, or give one to a crystal that really has none.", "With a U, an order of the d orbitals can distort a crystal far more than it really does."], "caution": "The crystal's structure or ground state is in some doubt; see the notes after the results.", "structure": {"cell": {"a": 5.977, "b": 6.002, "c": 8.529}, "sites": [["Mg", "2a", 0, 0, 0], ["Mg", "2d", 0, 0, 0.5], ["Mg", "8m", 0.25, 0.25, 0.2504], ["Fe", "2b", 0.5, 0, 0], ["V", "2c", 0.5, 0, 0.5], ["O", "4e", 0.25, 0.25, 0], ["O", "4f", 0.25, 0.25, 0.5], ["O", "4k", 0, 0, 0.2495], ["O", "4l", 0, 0.5, 0.2507]], "relaxed_in": "r²SCAN+U (U = 2.5 eV on Fe and 1 eV on V)", "starting_structure": "a calculated one from the Materials Project"}, "values": {"filled_shells": {"Fe 3d": {"electrons_per_atom": 6.2, "centre_eV": -4.65, "lower_mark_eV": -7.5, "upper_mark_eV": -1.5}, "V 3d": {"electrons_per_atom": 3.6, "centre_eV": -1.3, "lower_mark_eV": -6.3, "upper_mark_eV": -0.1}, "O 2p": {"electrons_per_atom": 5.4, "centre_eV": -5.41, "lower_mark_eV": -7.4, "upper_mark_eV": -3.9}}, "shares_within_0.3_eV_of_the_valence_band_top_percent": {"V 3d": 86, "O 2p": 12, "the rest": 2}, "shares_within_0.3_eV_of_the_conduction_band_bottom_percent": {"Fe 3d": 90, "O 2p": 5, "V 3d": 1, "the rest": 4}, "shares_of_the_highest_filled_state_percent": {"V 3d": 84, "O 2p": 15, "the rest": 1}, "shares_of_the_lowest_empty_state_percent": {"Fe 3d": 14, "V 3d": 1, "O 2p": 1, "the rest": 84}}, "ground_state": {"method": "r²SCAN+U", "program": "our DFT code", "energy_above_hull_meV_per_atom": 64, "magnetic_order": "antiferromagnetic"}, "notes_on_the_results": {"notes": ["The remaining notes are on the crystal's structure and ground state.", "The crystal's structure is within 0.1 Å of space group P4/mmm.", "The crystal's relaxation began in space group P4/mmm with 16 atoms in the primitive cell, and didn't keep that symmetry.", "Another structure of this formula, one from the Materials Project in space group P4/mmm too but with its atoms arranged differently, lies 6 meV per atom below the crystal.", "The lowest calculated mixture of competing phases rests on the fitted energy of Fe, with which that metal's compounds are usually off by 0.1 eV for each of its atoms, and seldom by over 0.3. Alloys and other metal-rich compounds of Fe are left out in r²SCAN+U, and one of them might lower the mixture.", "The electrons with a U may settle in several states, and this is the lowest that a search found in this cell."]}, "run_times": {"this_property": ["Our DFT code, r²SCAN+U single point with density of states (32 atoms, 60 k-points, 630-point k-mesh for the density of states, spin-polarised): 84 s on 16 vCPUs (AMD EPYC)."]}}